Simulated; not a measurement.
{"formula": "Mg3Te2Se", "space_group": "Cc", "property": "point defect", "of": {"defect": "interstitial H"}, "method": {"name": "DD-RSH-CAM supercell at one k-point, with the atoms held where r²SCAN+rVV10 left them after a search in PBEsol, and corrected for its size", "program": "VASP 6.6.1, with our DFT code for the band gap and the permittivities, and pydefect 0.10.1 for the correction", "known_error": "Hydrogen's levels were 0.13 eV from measured ones on average in eight semiconductors, though in wide gaps it came out deep where a shallow state is also seen."}, "notes": ["Charges from +1 to −1 were calculated, in a supercell of 48 atoms whose images lie 11.7 Å apart. There, at one mean-value k-point, away from Γ, VASP relaxed eleven defect structures with PBEsol, and then, with r²SCAN+rVV10, the best at each charge that the defect held. A relaxation stops, often at its first step in the second functional, once it is predicted to gain under 4 meV more in the first or 8 meV in the second, and that gain is counted. One that runs out of steps may have up to 50 meV left. The size correction (after Kumagai and Oba) uses a static permittivity of 7.1.", "VASP then ran DD-RSH-CAM on four of the defect's structures and on the perfect cell, with the atoms held. Those are the states that were stable in r²SCAN or might become so, and the hybrid hasn't tested any other charge. The valence-band top is the perfect cell's highest level, moved by r²SCAN's step from its k-point to the true top, and the gap of 3.9 eV is DD-RSH-CAM's by our DFT code. These values leave out spin–orbit coupling, which narrows the ground state's gap by 0.19 eV. DD-RSH-CAM's share of exact exchange falls from 100% at short range to 21% at long range, which is the inverse of the crystal's electronic permittivity, and is half way between at 0.4 Å.", "Only its likeliest places were calculated, so a lower one may have been missed. Only the nearest neighbours are listed, so longer bonds may be left out.", "The remaining notes are on the crystal's structure and ground state.", "The gap in r²SCAN+rVV10 is typically 20 to 30% too narrow, by our tests.", "With spin–orbit coupling a gap in r²SCAN+rVV10 is usually too narrow, so it needn't be nearer the real one than the gap without."], "structure": {"cell": {"a": 7.672, "b": 13.301, "c": 7.658, "beta": 109.33}, "sites": [["Mg", "4a", 0, 0.0735, 0], ["Mg", "4a", 0.0055, 0.239, 0.5225], ["Mg", "4a", 0.0302, 0.416, 0.023], ["Te", "4a", 0.3851, 0.0843, 0.1393], ["Te", "4a", 0.3874, 0.254, 0.6392], ["Se", "4a", 0.3868, 0.4202, 0.1406]], "relaxed_in": "r²SCAN+rVV10", "starting_structure": "a calculated one from the Alexandria database"}, "values": {"host_band_gap_eV": 3.92, "stable_charges": [1, -1], "transition_levels": [{"charges": "+1/-1", "above_valence_band_eV": 1.87, "below_conduction_band_eV": 2.06}]}, "ground_state": {"method": "r²SCAN+rVV10", "program": "our DFT code", "energy_above_hull_meV_per_atom": 18, "magnetic_order": "none"}, "notes_on_the_results": {"notes": ["As the Fermi level rises through the gap, the defect's charge goes from +1 to −1. (+1/−1) lies 1.87 eV above the valence-band top and 2.06 eV below the conduction-band bottom. It takes more than one electron at once (negative U), and there the charge 0 lies 0.59 eV higher.", "Counting from the valence-band top, the study from r²SCAN+rVV10's energies, in HSE06's gap of 3.2 eV, has (+1/−1) at 1.41 eV. That puts (+1/−1) 1.80 eV below HSE06's conduction-band bottom.", "At a charge of +1, it has 1 Te at 1.74 Å. At a charge of −1, it has 3 Mg at 2.03 to 2.07 Å."]}, "run_times": {"this_property": ["Our DFT code, r²SCAN DFPT permittivity and Born charges with their ground state (12 atoms, 36 k-points, further k-points of its own for the field's response): 5.5 min on 4 vCPUs (Intel Xeon Platinum 8488C).", "Our DFT code, RPA@r²SCAN dielectric matrix at one q-point with its ground state (12 atoms, 1 k-point, 1,538 empty bands, 150 eV screening cutoff): 24 s on 16 vCPUs (AMD EPYC).", "Our DFT code, DD-RSH-CAM single point (12 atoms, 3×3×3 k-mesh): 84 s on 16 vCPUs (AMD EPYC).", "Our DFT code, DD-RSH-CAM's screened stand-in single point with band energies (12 atoms, 3×3×3 k-mesh, bands at 3 k-points): 2.4 min on 16 vCPUs (AMD EPYC).", "Our DFT code, r²SCAN single point, 2 runs (12 atoms): 9 s (3×3×3 k-mesh) and 24 s (5×5×5 k-mesh) on 4 vCPUs (AMD EPYC).", "Our DFT code, r²SCAN single point with band energies (12 atoms, 3×3×3 k-mesh, bands at 72 k-points): 13 s on 16 vCPUs (AMD EPYC).", "Our DFT code, r²SCAN single point with band energies (12 atoms, 3×3×3 k-mesh, bands at 13 k-points): 17 s on 4 vCPUs (AMD EPYC).", "Our DFT code, HSE06 single point with band energies (12 atoms, 20 k-points, bands at 2 k-points): 1.7 min on 16 vCPUs (AMD EPYC).", "Our DFT code, r²SCAN single point with band energies (12 atoms, 4×4×4 k-mesh, bands at 4 k-points): 24 s on 4 vCPUs (AMD EPYC).", "Our DFT code, r²SCAN DFPT Γ-point phonons, permittivity and Born charges with their ground state (12 atoms, 3×3×3 k-mesh, further k-points of its own for the field's response): 80 s on 16 vCPUs (AMD EPYC).", "pydefect, finite-size charge corrections, 22 runs: 2 to 4 s each on 4 vCPUs (AMD EPYC), summing to 63 s.", "Its runs, timed or not, include those on the perfect crystal, and the semilocal search for the defect's structures."]}}